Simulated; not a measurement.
{"formula": "La2MnZn3Ge4", "space_group": "P-4m2", "property": "plasma frequency and Fermi velocity", "method": {"name": "r²SCAN", "program": "The DFT code and BoltzTraP2 26.3.1", "known_error": "In our tests on 28 metals, its plasma frequencies missed the measured ones by 13% in the median and were mostly too high, most of all in the magnets Fe and FeSn, at 1.7 and 2.6 times the measured."}, "notes": ["BoltzTraP2 interpolated the bands from 2310 irreducible k-points. The sums over the Fermi surface are at 300 K, without spin–orbit coupling. The plasma frequency is Drude's, unscreened. All electrons are taken to have one mean free path λ, which isn't calculated. Correlations that make electrons heavier are left out.", "These are the figures of the magnetic order that is given, and can change much with that order.", "The remaining notes are on the crystal's structure and ground state.", "r²SCAN can give a metal moments that are too large, or that the real one lacks, and can choose the wrong order."], "caution": "The crystal's structure or ground state is in some doubt; see the notes after the results.", "values": {"plasma_frequency_eV": 3.22, "rms_fermi_velocity_1e5_m_per_s": 4.51, "resistivity_times_mean_free_path_1e-16_ohm_m2": 25.7, "lowest_plasma_frequency_eV": 1.39, "highest_plasma_frequency_eV": 3.82, "resistivity_times_mean_free_path_along_best_axis_1e-16_ohm_m2": 19.3, "resistivity_times_mean_free_path_along_worst_axis_1e-16_ohm_m2": 75.7}, "structure": {"cell": {"a": 4.399, "c": 10.26}, "sites": [["La", "2g", 0, 0.5, 0.2601], ["Mn", "1a", 0, 0, 0], ["Zn", "1b", 0.5, 0.5, 0], ["Zn", "2g", 0, 0.5, 0.6253], ["Ge", "1c", 0.5, 0.5, 0.5], ["Ge", "1d", 0, 0, 0.5], ["Ge", "2g", 0, 0.5, 0.8662]], "relaxed_in": "r²SCAN", "starting_structure": "a calculated one from the Alexandria database"}, "ground_state": {"method": "r²SCAN", "program": "dft", "energy_above_hull_meV_per_atom": 38, "magnetic_order": "antiferromagnetic"}, "notes_on_the_results": {"notes": ["The plasma frequency is 3.82 eV in the ab plane and 1.39 along c, with a root mean square of 3.22. On their own k-mesh, these sums have 0.39 states per eV and atom at the Fermi level.", "The resistivity times λ is 19.3 × 10⁻¹⁶ Ω m² in the ab plane and 75.7 along c, with a harmonic mean of 25.7.", "The remaining notes are on the crystal's structure and ground state.", "Against the structure on which the magnetic orders were first compared, the lowest one's relaxation strains the crystal by up to 1.9%."]}, "run_times": {"this_property": ["r²SCAN single point with band energies, 15 runs (20 atoms, 256 k-points, spin-polarised): from 40 s (bands at 30 k-points) to 6.9 min (bands at 578 k-points) on 16 vCPUs (AMD EPYC), summing to 62 min.", "BoltzTraP2, band interpolation and Boltzmann transport, 6 runs (20 atoms): from 6 s (14 bands, 30 irreducible k-points) to 53 s (16 bands, 2,310 irreducible k-points) on 4 vCPUs (AMD EPYC), summing to 1.7 min.", "Together these used 17 vCPU-hours."]}}